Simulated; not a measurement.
{"formula": "ScZrTiIn", "space_group": "P4/nmm", "property": "altermagnetism and spin splitting", "method": {"name": "r²SCAN", "program": "dft", "known_error": "Its classing of a given order agreed with a second analysis for all 137 antiferromagnets in our tests, so it is as sure as the calculated order and structure."}, "notes": ["In the calculated order, spins are opposed in half of the Ti–Ti pairs at 3.05 Å and in half at 4.31 Å. The real crystal's pattern can be another.", "The remaining notes are on the crystal's structure and ground state.", "r²SCAN can give a metal moments that are too large, or that the real one lacks, and can choose the wrong order."], "caution": "The crystal's structure or ground state is in some doubt; see the notes after the results.", "values": {"is_altermagnet": false, "largest_spin_moment_within_a_sphere_μB": 0.78}, "structure": {"origin_choice": 2, "cell": {"a": 4.313, "c": 9.139}, "sites": [["Sc", "2a", 0.75, 0.25, 0], ["Zr", "2c", 0.25, 0.25, 0.2654], ["Ti", "2b", 0.75, 0.25, 0.5], ["In", "2c", 0.25, 0.25, 0.7371]], "relaxed_in": "r²SCAN", "starting_structure": "a calculated one from the Alexandria database"}, "ground_state": {"method": "r²SCAN", "program": "dft", "energy_above_hull_meV_per_atom": 97, "magnetic_order": "antiferromagnetic"}, "notes_on_the_results": {"notes": ["It isn't an altermagnet, since a translation takes one spin's atoms to the other's, which makes the two spins' bands the same at every k-point. None of the orders that were searched is one.", "The remaining notes are on the crystal's structure and ground state.", "In its magnetic order, a distortion strains the crystal by up to 0.7% and shifts atoms by up to 0.03 Å, which is averaged out in the structure that is given."]}}